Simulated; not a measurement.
{"formula": "C19H14N2", "space_group": "P-1", "property": "spin–orbit splittings at the band edges", "method": {"name": "r²SCAN with spin–orbit coupling", "program": "dft", "known_error": "In our tests on 11 semiconductors with no atom heavier than tellurium, r²SCAN's split-off energies were typically 5% under the measured ones (in Carrier and Wei, arXiv:cond-mat/0403409), while its gaps are usually too narrow, and its spin splittings have had only one test against measurement (Sakano et al., arXiv:1205.3005)."}, "notes": ["The bands, and so the gap, were made self-consistent with spin–orbit coupling, with no atom moved.", "The crystal has an inversion, which with time reversal keeps every level twofold, so no band's spins are split.", "Coordinates of k are in the reciprocal axes of the conventional cell.", "The remaining notes are on the crystal's structure and ground state.", "In a crystal of molecules, the gap in r²SCAN+rVV10 was typically 35 to 45% narrower than by G₀W₀ in our tests."], "structure": {"cell": {"a": 7.908, "b": 9.691, "c": 9.774, "alpha": 63.08, "beta": 84.7, "gamma": 86.44}, "sites": [["C", "2i", 0.0127, 0.3007, 0.2187], ["C", "2i", 0.0595, 0.8099, 0.1694], ["C", "2i", 0.0612, 0.7458, 0.3295], ["C", "2i", 0.0778, 0.1576, 0.3212], ["C", "2i", 0.0832, 0.2034, 0.8953], ["C", "2i", 0.082, 0.329, 0.5763], ["C", "2i", 0.1133, 0.4303, 0.1591], ["C", "2i", 0.2095, 0.7531, 0.3976], ["C", "2i", 0.2239, 0.3415, 0.6424], ["C", "2i", 0.2262, 0.2801, 0.8024], ["C", "2i", 0.2418, 0.1467, 0.3668], ["C", "2i", 0.2795, 0.4202, 0.2016], ["C", "2i", 0.3414, 0.2771, 0.3087], ["C", "2i", 0.3584, 0.93, 0.7868], ["C", "2i", 0.3774, 0.2951, 0.8715], ["C", "2i", 0.3849, 0.5597, 0.1316], ["C", "2i", 0.4247, 0.8045, 0.931], ["C", "2i", 0.4304, 0.1765, 0.0089], ["C", "2i", 0.4727, 0.429, 0.8], ["H", "2i", 0.0008, 0.0554, 0.3657], ["H", "2i", 0.0645, 0.5416, 0.0787], ["H", "2i", 0.0818, 0.1585, 1.0191], ["H", "2i", 0.0805, 0.3763, 0.4527], ["H", "2i", 0.1153, 0.6887, 0.8173], ["H", "2i", 0.1711, 0.8662, 0.0972], ["H", "2i", 0.2359, 0.9753, 0.813], ["H", "2i", 0.2934, 0.0357, 0.4462], ["H", "2i", 0.3359, 0.3963, 0.5693], ["H", "2i", 0.3357, 0.8832, 0.7076], ["H", "2i", 0.3618, 0.0694, 0.0685], ["H", "2i", 0.4452, 0.0261, 0.7291], ["H", "2i", 0.4347, 0.5237, 0.6936], ["H", "2i", 0.4683, 0.2661, 0.3459], ["N", "2i", 0.3308, 0.7569, 0.4537], ["N", "2i", 0.3355, 0.6749, -0.0006]], "relaxed_in": "r²SCAN+rVV10", "starting_structure": "a measured one from the Crystallography Open Database"}, "values": {"r²SCAN_gap_without_the_coupling_eV": 2.77, "r²SCAN_gap_with_the_coupling_eV": 2.77, "valence_top_at": "zone-boundary point k = (0.5, 0, 0.5)", "conduction_bottom_at": "near k = (0.04, 0.33, −0.12)", "valence_spin_splitting_meV": 0, "valence_spin_splitting_coefficient_α_eV_Å": 0, "conduction_spin_splitting_meV": 0, "conduction_spin_splitting_coefficient_α_eV_Å": 0}, "ground_state": {"method": "r²SCAN+rVV10", "program": "dft", "energy_above_hull_meV_per_atom": 187, "magnetic_order": "none"}, "notes_on_the_results": {"notes": ["Without the coupling, neither edge is a threefold level that lies clear of the other bands, so no split-off energy is given.", "The remaining notes are on the crystal's structure and ground state.", "Its volume ends 5% smaller than in the measured structure from which it began. The calculation leaves out thermal and zero-point expansion."]}, "run_times": {"this_property": ["r²SCAN single point, 2 runs (70 atoms): 10 s (18 k-points) and 32 s (64 k-points) on 16 vCPUs.", "r²SCAN single point with band energies, 3 runs (70 atoms, 18 k-points): from 17 s (bands at 64 k-points) to 30 s (bands at 38 k-points) on 16 vCPUs, summing to 65 s.", "r²SCAN+SOC single point with band energies (70 atoms, 18 k-points, with a search for the band edges over many further k-points): 38 s on 16 vCPUs (Intel Xeon).", "Together these used 39 vCPU-minutes."]}}